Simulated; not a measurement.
{"step": "NH3* → NH2* + H*", "covered_by": "acac*, 3 in the cell, or 1.7 a nm²", "abbreviations": {"acac": "acetylacetonate, C5H7O2"}, "face": "Rh(211)", "about": "Part of a network of reactions for the thermal atomic layer deposition of Rh on itself. The slab was cut from the crystal at rev-vdW-DF2's lattice (a = 3.811 Å), and is 8.4 Å thick, with its lowest 50% of atoms held. It has (111) terraces three atoms wide, between (100) steps. In rev-vdW-DF2's tests of this slab with Cl, CO and an adatom, a finer k-mesh than the energies' moved an energy of adsorption by up to 0.02 eV (1.3%), a wider cell (where the site was the same) by 0.006 eV (0.4%), and more held layers by 0.03 eV (1.7%), where the percentages are of those energies' mean size. The clean slab has no moment in rev-vdW-DF2, but r²SCAN+rVV10 has a magnetic state that is 2 meV an atom lower, which isn't used.", "method": "Plane-wave PAW DFT in our DFT code. rev-vdW-DF2 made the structures and vibrations, from starts that learned potentials proposed, and r²SCAN+rVV10, optB88-vdW and RPBE are single points on those structures. optB88-vdW is close kin to rev-vdW-DF2, so their agreement shows little. RPBE has no dispersion, so it binds large fragments too weakly, to the slab and to each other. A star marks what is adsorbed. Energies are electronic, with no zero-point energy unless they say so. PET-MAD ran with D3 dispersion. The slab is Rh120, with its lowest 60 atoms held, in a cell of 1.78 nm² by 25 Å, with a dipole correction. Its k-mesh is 2×2 shifted for structures and 2×2 shifted for energies, which are extrapolated from a Gaussian smearing of 0.2 eV. Each energy had a search for lower electronic states. rev-vdW-DF2's also tested for a magnet, and the other methods have spin only where it found one. In a bond or a structure the slab's atoms are marked (s) and the layer's (l), and z is from the slab's highest atom under the layer alone. Atoms count as bonded within 1.22 times the sum of their covalent radii plus 0.1 Å, and hollows of different stacking aren't told apart. Wavenumbers are with the slab held still, so by the reduced mass the stretch of a bond to one of its atoms is too low, by up to about half where that atom is much the lighter. The layer is held still too, so the stretch of a heavy atom's bond to one of its light atoms can be several times too low. The layer's copies are spectators, and whatever the equation names is added to them. Every structure has that same count, which stay whole on the slab but are arranged anew, and its energy is taken against the layer alone, as its own search arranged it, which needn't be the lowest way. What is added can squeeze the spectators into the rest of a small cell, which can cost more than on a wide face at this coverage. Only a metal atom that is added, bare or in a complex, may bond to spectators, and not if one of its ligands is their like. Any other bond to one counts as another species, and so as another step. Whether such a layer would form, or last at a process's temperature, isn't tested here. Each reactant and product is at its lowest found, in a cell of its own with the whole layer.", "the_layer_alone_in_rev-vdW-DF2": {"copies_by_their_bonds": {"C to 1 Rh (×2); O to 1 Rh (×2)": 2, "C to 1 Rh (×3); O to 1 Rh (×2)": 1}}, "search": "The learned potential PET-MAD began 18 scans and 40 guesses with the bonds half made, tried tops in 112 further arrangements of the spectators, and refined the lowest. DFT tried 3 of its lowest paths, and a lower one may exist. Moves between sites, of the spectators too, are taken to be faster than the step.", "known_errors": ["Against 15 barriers of small molecules on Ru, Rh, Ir and NiAl, derived from measurements (three are those of functionals that match molecular beams, one of them RPBE), the mean absolute error was 0.41 eV (46% of the mean size) in rev-vdW-DF2, 0.50 (55%) in r²SCAN+rVV10, 0.35 (39%) in optB88-vdW and 0.16 (18%) in RPBE. On average rev-vdW-DF2 put the 7 from the gas 0.56 eV (77%) too low, the 5 splittings on the surface 0.29 eV (31%) too low and the 3 recombinations 0.28 eV (22%) too high. In rev-vdW-DF2, 29 differences between them of over 0.2 eV (0.87 on average) were 58% off, and 86% had the right sign. So rev-vdW-DF2 missed our pass mark (0.2 eV and 25%, with differences under 50% off and 85% right in sign). RPBE met it. Trends between faces are barely tested. No measured case had a halogen, a precursor or a large ligand, or was on Mo or a silicide.", "That check is of clean faces. Among spectators only two values were checked, water's binding among O on Ru and CO's barrier to burning among O on Rh (with 0.44 of a layer, against the measured 0.5), and the mean absolute error was 0.18 eV (20% of the mean size) in rev-vdW-DF2, 0.33 (37%) in r²SCAN+rVV10, 0.18 (21%) in optB88-vdW and 0.27 (30%) in RPBE. These are too few for a pass.", "A lower arrangement may exist. A fragment that is no step's reactant has seldom had such a start.", "Of 161 random states and tops on covered faces, a search twice as long from another seed found one lower by over 0.1 eV for 29 (18%), by 1.12 eV at most, and only a higher one for 25. It found one for 1 of the 2 that had none.", "In 14 random cases with no spin in the narrower cells, VASP's r²SCAN+rVV10 gave the saddles' heights over their two ends within 0.008 eV of this program's on average (1.0% of their mean size), and 0.04 eV at worst."], "outcome": "The top is a saddle that was converged on DFT's forces, with a negative curvature along its mode. DFT relaxations from its two sides gave the structures before and after it. Those could stop at 0.05 eV/Å, so either may be a shelf and no true minimum.", "top_above_the_reactants_eV": {"covered": {"rev-vdW-DF2": 1.11, "r²SCAN+rVV10": 1.12, "optB88-vdW": 1.15, "RPBE": 1.19, "range": "0.08 eV, 7% of their mean size (0.04 eV without RPBE)"}, "clean": {"rev-vdW-DF2": 0.86, "r²SCAN+rVV10": 0.86, "optB88-vdW": 0.91, "RPBE": 0.97}}, "top_above_the_free_molecule_eV": {"covered": {"rev-vdW-DF2": -0.25, "r²SCAN+rVV10": -0.38, "optB88-vdW": -0.22, "RPBE": 0.39, "range": "0.77 eV, 248% of their mean size (0.16 eV without RPBE)", "signs": "differ, but only by RPBE's"}, "clean": {"rev-vdW-DF2": -0.34, "r²SCAN+rVV10": -0.47, "optB88-vdW": -0.29, "RPBE": 0.26}}, "top_above_the_products_eV": {"covered": {"rev-vdW-DF2": 1.24, "r²SCAN+rVV10": 1.32, "optB88-vdW": 1.25, "RPBE": 1.24, "range": "0.08 eV, 6% of their mean size (0.08 eV without RPBE)"}, "clean": {"rev-vdW-DF2": 1.21, "r²SCAN+rVV10": 1.29, "optB88-vdW": 1.23, "RPBE": 1.21}}, "reaction_energy_eV": {"covered": {"rev-vdW-DF2": -0.13, "r²SCAN+rVV10": -0.2, "optB88-vdW": -0.1, "RPBE": -0.05, "range": "0.15 eV, 125% of their mean size (0.10 eV without RPBE)", "signs": "agree"}, "clean": {"rev-vdW-DF2": -0.35, "r²SCAN+rVV10": -0.43, "optB88-vdW": -0.32, "RPBE": -0.24}}, "rise_of_the_top_from_the_clean_face_eV": {"rev-vdW-DF2": 0.09, "r²SCAN+rVV10": 0.09, "optB88-vdW": 0.07, "RPBE": 0.13, "range": "0.06 eV, of values near zero (0.02 eV without RPBE)", "signs": "agree"}, "rates": {"about": "By transition-state theory, at kT/h over the highest in free energy of the top and the two sides, with no tunnelling, diffusion or count of equivalent paths. Where two fragments meet, a constant is per site, and is to be multiplied by both coverages. The adsorbate's atoms vibrate harmonically on a rigid slab, with imaginary modes and those under 50 cm⁻¹ raised to that, which understates the entropy of what is loosely bound. They leave out the layer's own vibrations and the entropy of its arrangements.", "°C": [200, 300, 400], "forward": {"rev-vdW-DF2_zero_point_change_to_the_top_eV": -0.18, "rev-vdW-DF2_prefactor_over_the_top_at_300_°C_per_s": "5.3e+12", "log10_rate_constant_per_s": {"rev-vdW-DF2": [2.8, 4.5, 5.8], "r²SCAN+rVV10": [2.7, 4.5, 5.8], "optB88-vdW": [2.3, 4.2, 5.5], "RPBE": [1.9, 3.9, 5.2], "range": [0.9, 0.6, 0.6], "range_without_RPBE": [0.5, 0.3, 0.3]}}, "backward": {"rev-vdW-DF2_zero_point_change_to_the_top_eV": -0.01, "rev-vdW-DF2_prefactor_over_the_top_at_300_°C_per_s": "1.1e+13", "log10_rate_constant_per_s": {"rev-vdW-DF2": [-0.1, 2.3, 3.9], "r²SCAN+rVV10": [-0.9, 1.6, 3.3], "optB88-vdW": [-0.2, 2.2, 3.8], "RPBE": [-0.1, 2.2, 3.9], "range": [0.8, 0.7, 0.6], "range_without_RPBE": [0.8, 0.7, 0.6]}}, "from_the_gas": {"about": "Of an ideal gas that is trapped at every collision, and then either leaves or takes this step, on 15 sites a nm². It assumes a free way to where the path begins, which may be a ready hole in the layer, so the real chance may be orders of magnitude lower.", "collisions_per_site_and_s_at_10_Pa": [20000.0, 18000.0, 16000.0], "log10_chance_per_collision_if_the_way_in_is_free": {"rev-vdW-DF2": [-0.2, -0.4, -0.6], "r²SCAN+rVV10": [0.0, 0.0, -0.1], "optB88-vdW": [-0.3, -0.6, -0.8], "RPBE": [-6.5, -5.8, -5.3], "range": [6.5, 5.8, 5.2], "range_without_RPBE": [0.3, 0.6, 0.7]}}}, "in_rev-vdW-DF2": {"apart": {"NH3*": "N to 1 Rh", "H*": "H to 2 Rh", "NH2*": "N to 2 Rh"}, "along_the_path": {"before": {"eV_against_the_top_on_the_structures_mesh": -1.11, "parting_N1–H4_Å": 1.02, "bonded": "N to 1 Rh"}, "top": {"eV_against_the_top_on_the_structures_mesh": 0.0, "parting_N1–H4_Å": 1.43, "bonded": "N to 2 Rh; H to 1 Rh"}, "after": {"eV_against_the_top_on_the_structures_mesh": -1.11, "parting_N1–H4_Å": 2.85, "bonded": "N to 2 Rh; H to 2 Rh"}}, "at_the_top": {"bonds_to_the_slab_Å": {"N1–Rh(s)": [2.13, 2.17], "H4–Rh(s)": [1.65]}, "own_bonds_Å": {"N1–H2": 1.03, "N1–H3": 1.02}, "bader_charge_e": -0.04, "bader_charges_e": {"N1": -0.95, "H2": 0.39, "H3": 0.39, "H4": 0.14}, "work_function_eV": {"the_layer_alone": 4.52, "with_it": 4.29}, "wavenumbers_cm-1": "1101i 78 256 290 436 591 907 991 1479 1764 3342 3434", "to_the_nearest_spectators_Å": ["H4–H(l) 3.27", "H2–H(l) 3.34", "H4–O(l) 3.34"], "structure_Å": "N1 0.00 0.00 1.57; H2 0.95 0.03 1.95; H3 -0.66 -0.25 2.32; H4 -0.20 1.41 1.57; Rh(s) -0.61 1.34 -0.02; Rh(s) -0.09 -1.36 -0.06; H(l) 1.34 4.09 2.65; H(l) 4.05 -1.20 2.05; O(l) -1.30 4.55 1.94"}}, "notes": ["Some of the clean face's values are from a cell of another width."], "doubts": ["The barrier to getting through the layer from the gas has no estimate here, and may be what limits this step."], "run_times": ["a search for a fragment's layers with the learned potential PET-MAD (260 atoms): 11,988 s on 16 vCPUs (AMD EPYC).", "anneals by molecular dynamics, and relaxations with a learned potential, and not DFT (162 atoms): 139 s on one shared H100.", "relaxations with a learned potential, and not DFT (162 atoms): 3 s on one shared H100.", "rev-vdW-DF2 relaxation of a slab in our DFT code, 4 runs (162 atoms): 449 to 1,946 s each on 16 vCPUs (AMD EPYC).", "rev-vdW-DF2 single point on a slab in our DFT code, with a search for lower electronic states, 4 runs (162 to 166 atoms): 250 to 928 s each on 16 vCPUs (AMD EPYC, Intel Xeon).", "a search for a fragment's poses with the learned potential PET-MAD (124 atoms): 209 s on 16 vCPUs (Intel Xeon).", "a search for a step's saddles with the learned potential PET-MAD, 2 runs (124 to 166 atoms): 1,199 to 5,622 s each on 16 vCPUs (AMD EPYC, Intel Xeon).", "a search for a fragment's poses among spectators with the learned potential PET-MAD (166 atoms): 906 s on 16 vCPUs (Intel Xeon).", "rev-vdW-DF2 search for a saddle and its ends in our DFT code, with the learned potential PET-MAD choosing the steps (166 atoms): 7,101 s on 16 vCPUs (Intel Xeon).", "r²SCAN+rVV10 single point on a slab in our DFT code, with a search for lower electronic states, 2 runs (162 to 166 atoms): 286 to 520 s each on 16 vCPUs (AMD EPYC).", "optB88-vdW single point on a slab in our DFT code, with a search for lower electronic states, 2 runs (162 to 166 atoms): 106 to 166 s each on 16 vCPUs (AMD EPYC, Intel Xeon).", "RPBE single point on a slab in our DFT code, with a search for lower electronic states, 2 runs (162 to 166 atoms): 85 to 128 s each on 16 vCPUs (AMD EPYC, Intel Xeon).", "rev-vdW-DF2 force constants of an adsorbate by finite differences in our DFT code (166 atoms): 2,604 s on 16 vCPUs (Intel Xeon)."]}